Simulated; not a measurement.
{"material": "amorphous Zr₆₅Ti₃₅ oxide", "family": "amorphous high-κ oxides", "design": {"base": "Ti", "second": "Zr", "second_percent": 65, "third": null, "third_percent": 0, "fourth": null, "fourth_percent": 0, "nitrogen": 0}, "nominal_atomic_percent": {"O": 66.67, "Ti": 11.67, "Zr": 21.67}, "method": "One cell of this glass, which learned potentials quenched from the melt and DFT then relaxed. One cell's values scatter about the glass's. Springs kept the hot anions from pairing. So fast a quench leaves more disorder than a real glass has, and the composition may really crystallise or unmix. VASP then calculated the cells in r²SCAN+rVV10 at one k-point, without spin. A cell counts as relaxed if no force is over 0.15 eV/Å. A learned potential proposes how the ions follow a strain or a field, and directions in which it slides are pinned. That can leave one cell's modulus a fifth too high. The moduli are Voigt's averages, an upper bound. Neighbours are counted within 1.32 times the cation's usual distance to its three nearest anions, and their means are over the cations. The mean bond length averages each kind of bond's median. The formation energy is from the elements' crystals and molecules, whose runs had their own cutoff and k-meshes, with no correction. The electrons' responses are plain r²SCAN's. The spectrum is of independent electrons on a finer mesh, with the empty bands raised by HSE06's shift. Tauc's line is fitted where α is 30,000 to 200,000 per cm, and no gap is given where it ends well below the cells' lowest transitions. The index is at 633 nm, from ε∞ in a finite field, with that spectrum's dispersion.", "check_against_measurements": {"summary": "Against measurements on dense films and bulk glasses of oxides and oxynitrides, this method's mean error, and its root-mean-square error in a change, were: density 1% low and 5% (45 cases); Young's modulus 18% low and 21% (29 cases); index 1% high and 3% (34 cases); dielectric constant κ 3% low and 37% (76 cases); Tauc gap 13% low and 23% (31 cases, and 1 with no value). Over amorphous materials of all sorts, they were 1% high and 2% for 50 bond lengths, and 1% high and 13% for 53 coordination numbers. No formation energy or thermal conductivity was compared.", "properties": {"density": {"bar": "met", "least_change_taken_as_resolved": "12%"}, "Young's modulus": {"bar": "missed, with an error in a change of 21% (23% among films), against a bar of 11% and 64% for predicting no change", "least_change_taken_as_resolved": "26%"}, "refractive index": {"bar": "missed, with an error in a change of 4.1% among films, against a bar of 3.5% and 19% for predicting no change", "least_change_taken_as_resolved": "7%"}, "dielectric constant κ": {"bar": "missed, with an error in a change of 37% (45% among films), against a bar of 15% and 90% for predicting no change", "least_change_taken_as_resolved": "57%"}, "Tauc gap": {"bar": "missed, with an error in a change of 23%, against a bar of 9% and 39% for predicting no change", "least_change_taken_as_resolved": "26%"}, "mean bond length": {"bar": "missed, with an error in a change of 2.7% among films, against a bar of 2% and 22% for predicting no change", "least_change_taken_as_resolved": "4%"}, "mean coordination number": {"bar": "missed, with an error in a change of 13% (15% among films), against a bar of 10% and 69% for predicting no change", "least_change_taken_as_resolved": "17%"}}}, "known_limit": "In the comparison with measurements, five of nine films with much La or Zr had a calculated κ of 1.6 to 1.8 times the measured one, though two of LaLuO₃ had a third too little. So a rise in κ that comes from adding either may not be real.", "atoms_in_the_cell": {"O": 68, "Ti": 12, "Zr": 22}, "density_g_per_cm3": 4.882, "youngs_modulus_gpa": 136.416, "mean_coordination": 6.353, "mean_bond_length_angstrom": 2.075, "formation_energy_ev_per_atom": -3.552, "bulk_modulus_gpa": 119.476, "shear_modulus_gpa": 52.079, "failures": [], "structure_from_the_learned_potential": {"cubic_cell_side_angstrom": 10.773, "positions_angstrom": {"O": [[5.768, 5.23, 4.981], [2.541, 3.285, 9.36], [9.137, 9.316, 2.426], [2.964, 4.899, 4.433], [2.559, 4.588, 6.932], [8.168, 0.544, 3.446], [10.582, 3.824, 8.854], [4.969, 6.737, 7.006], [3.996, 0.525, 2.539], [0.932, 3.874, 1.291], [4.164, 5.331, 10.154], [6.008, 9.508, 2.784], [2.534, 2.801, 2.751], [1.566, 5.99, 9.804], [9.129, 6.516, 8.839], [4.309, 10.463, 10.515], [0.519, 4.831, 3.692], [5.179, 4.421, 7.698], [8.086, 4.023, 7.255], [4.551, 7.999, 0.867], [5.086, 9.58, 7.831], [7.766, 7.229, 6.241], [9.716, 0.509, 8.176], [8.068, 2.433, 9.197], [3.419, 2.023, 5.861], [6.481, 5.95, 1.423], [6.886, 7.143, 3.632], [7.13, 0.414, 6.875], [1.746, 8.714, 7.863], [3.986, 7.586, 9.095], [9.512, 6.784, 2.203], [5.375, 1.791, 8.714], [0.015, 1.87, 3.326], [0.828, 10.664, 5.434], [7.428, 9.448, 9.164], [10.437, 4.23, 6.116], [5.082, 3.211, 3.748], [9.18, 9.42, 5.304], [9.305, 1.763, 5.637], [3.036, 0.694, 8.081], [4.908, 8.241, 5.089], [1.344, 6.401, 1.771], [2.195, 7.438, 5.676], [10.069, 1.89, 0.61], [6.714, 3.475, 1.625], [7.681, 3.162, 4.277], [2.923, 8.945, 2.809], [6.459, 4.34, 9.841], [9.139, 3.874, 2.385], [4.491, 2.793, 0.646], [8.607, 5.425, 4.448], [7.204, 8.513, 0.82], [3.749, 5.274, 1.796], [3.35, 10.129, 5.924], [0.919, 2.171, 7.144], [10.059, 8.538, 7.617], [7.456, 0.839, 0.839], [0.211, 8.535, 3.821], [10.336, 6.861, 5.496], [0.542, 6.102, 7.572], [2.162, 1.158, 0.479], [6.507, 6.992, 9.504], [1.783, 8.508, 0.185], [9.988, 8.018, 10.715], [0.748, 10.434, 2.029], [9.142, 4.985, 0.227], [5.508, 0.428, 4.895], [5.944, 2.573, 6.355]], "Ti": [[5.44, 4.464, 0.561], [2.016, 1.001, 6.533], [1.445, 4.472, 8.59], [6.115, 6.943, 5.513], [0.78, 1.955, 1.545], [2.23, 4.652, 2.716], [4.255, 2.317, 2.457], [6.579, 3.206, 8.157], [7.572, 10.286, 1.998], [6.021, 7.776, 1.959], [5.171, 5.999, 8.761], [10.284, 5.082, 1.677]], "Zr": [[0.43, 7.604, 9.058], [4.228, 9.829, 4.061], [7.282, 1.406, 5.087], [6.98, 4.772, 3.339], [9.205, 5.759, 6.972], [3.586, 1.69, 9.786], [10.213, 10.667, 3.811], [0.272, 8.324, 1.762], [8.512, 9.902, 7.601], [8.304, 6.802, 10.611], [2.948, 6.673, 0.393], [9.736, 3.424, 4.368], [4.938, 0.679, 6.925], [1.345, 5.561, 5.589], [5.577, 8.984, 9.733], [4.29, 3.896, 5.797], [0.555, 8.694, 6.018], [2.848, 10.078, 1.157], [3.609, 8.319, 7.052], [9.694, 2.442, 7.667], [8.975, 7.548, 4.149], [8.247, 2.71, 0.402]]}}, "structure_relaxed_by_dft": {"cubic_cell_side_angstrom": 10.766, "positions_angstrom": {"O": [[5.783, 5.242, 5.01], [2.588, 3.303, 9.339], [9.122, 9.321, 2.412], [2.976, 4.914, 4.43], [2.587, 4.61, 6.938], [8.141, 0.559, 3.422], [10.596, 3.786, 8.887], [4.878, 6.723, 6.943], [3.999, 0.537, 2.511], [0.914, 3.869, 1.308], [4.225, 5.322, 10.158], [6.003, 9.495, 2.764], [2.546, 2.802, 2.746], [1.587, 5.978, 9.788], [9.115, 6.474, 8.835], [4.301, 10.445, 10.505], [0.526, 4.822, 3.704], [5.25, 4.438, 7.749], [8.111, 4.019, 7.278], [4.569, 7.967, 0.843], [5.079, 9.574, 7.832], [7.748, 7.25, 6.242], [9.76, 0.467, 8.11], [8.092, 2.332, 9.142], [3.425, 2.045, 5.866], [6.521, 5.946, 1.406], [6.878, 7.131, 3.632], [7.113, 0.389, 6.865], [1.726, 8.724, 7.855], [3.952, 7.595, 9.079], [9.537, 6.78, 2.243], [5.37, 1.776, 8.709], [10.761, 1.886, 3.304], [0.816, 10.682, 5.422], [7.444, 9.35, 9.126], [10.446, 4.223, 6.121], [5.067, 3.216, 3.808], [9.151, 9.433, 5.308], [9.316, 1.74, 5.609], [3.028, 0.696, 8.073], [4.934, 8.299, 5.093], [1.356, 6.393, 1.772], [2.194, 7.452, 5.665], [10.006, 1.936, 0.598], [6.648, 3.437, 1.724], [7.68, 3.179, 4.331], [2.911, 8.951, 2.791], [6.567, 4.114, 9.971], [9.077, 3.907, 2.406], [4.473, 2.79, 0.652], [8.613, 5.438, 4.493], [7.183, 8.514, 0.796], [3.754, 5.261, 1.799], [3.329, 10.147, 5.907], [0.952, 2.208, 7.137], [10.035, 8.469, 7.589], [7.397, 0.856, 0.824], [0.201, 8.572, 3.826], [10.353, 6.868, 5.471], [0.54, 6.084, 7.565], [2.126, 1.171, 0.438], [6.474, 6.928, 9.473], [1.792, 8.498, 0.188], [9.992, 7.993, 10.72], [0.738, 10.458, 2.013], [9.129, 4.99, 0.238], [5.491, 0.455, 4.872], [5.957, 2.572, 6.373]], "Ti": [[5.449, 4.435, 0.588], [2.031, 1.017, 6.519], [1.449, 4.452, 8.582], [6.1, 6.973, 5.507], [0.732, 1.939, 1.52], [2.224, 4.654, 2.719], [4.27, 2.335, 2.477], [6.629, 3.166, 8.166], [7.558, 10.285, 1.979], [6.02, 7.76, 1.949], [5.103, 6.041, 8.711], [10.264, 5.074, 1.682]], "Zr": [[0.433, 7.59, 9.049], [4.218, 9.852, 4.04], [7.273, 1.405, 5.088], [6.98, 4.77, 3.367], [9.203, 5.767, 6.947], [3.596, 1.685, 9.784], [10.185, 10.687, 3.818], [0.277, 8.324, 1.771], [8.515, 9.866, 7.561], [8.29, 6.805, 10.581], [2.955, 6.657, 0.392], [9.728, 3.43, 4.372], [4.94, 0.683, 6.922], [1.352, 5.565, 5.584], [5.573, 8.975, 9.731], [4.314, 3.925, 5.82], [0.553, 8.707, 6.001], [2.813, 10.099, 1.143], [3.585, 8.348, 7.043], [9.725, 2.421, 7.657], [8.966, 7.553, 4.152], [8.153, 2.742, 0.372]]}}, "run_times": ["melt and quench on the learned potential PET-MAD-S 1.6 (with VASP's single points, to correct its pressure), 6 runs (99 to 102 atoms): 5,709 to 8,963 s each on 4 vCPUs (AMD EPYC, Intel Xeon).", "r²SCAN+rVV10 relaxation in VASP, 6 runs (99 to 102 atoms): 430 to 715 s each on 16 vCPUs (AMD EPYC, Intel Xeon).", "r²SCAN response to a field in VASP, 4 runs (99 to 102 atoms): 1,549 to 2,979 s each on 16 vCPUs (AMD EPYC).", "r²SCAN+rVV10 force constants in VASP, 4 runs (99 to 102 atoms): 610 to 964 s each on 16 vCPUs (AMD EPYC, Intel Xeon).", "r²SCAN+rVV10 elastic constants in VASP, 6 runs (99 to 102 atoms): 817 to 1,418 s each on 16 vCPUs (AMD EPYC, Intel Xeon).", "HSE06 levels in VASP, 4 runs (99 to 102 atoms): 257 to 445 s each on 16 vCPUs (AMD EPYC, Intel Xeon).", "r²SCAN optical spectrum in VASP, 4 runs (99 to 102 atoms): 790 to 1,382 s each on 16 vCPUs (AMD EPYC)."]}